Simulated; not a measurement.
{"formula": "Li2SiO3", "space_group": "Cmc2_1", "property": "Seebeck coefficient against doping and temperature", "of": {"carriers": "holes"}, "method": {"name": "Boltzmann equation at a constant relaxation time, on r²SCAN's bands with spin–orbit coupling", "program": "The DFT code and BoltzTraP2 26.3.1", "known_error": "In our only tests with gaps over 1 eV in r²SCAN, on three oxides and TiCoSb, whose gaps reach 2.2 eV, it fell short of all 14 measured coefficients, typically by a third."}, "notes": ["BoltzTraP2 interpolated the bands from 166 k-points that symmetry leaves distinct, and misses further points near the edges by about 1 meV.", "Each mass is that of one parabolic band with as many holes and the same conductivity or Seebeck coefficient.", "The values without an axis are for grains of all orientations side by side.", "While one sign of carrier conducts, the coefficient depends on how the relaxation time changes with energy, and not on its length. The second set of values has scattering in proportion to the density of states, which in doped crystals missed measurements by more, nearly always falling short, and sometimes had the wrong sign.", "Doping only moves the Fermi level in the static crystal's bands, which is crude at 10²¹ per cm³. Phonon drag and polarons are left out, and whether the crystal can be so doped or so heated isn't calculated.", "The remaining notes are on the crystal's structure and ground state.", "The gap in r²SCAN is typically 20 to 30% too narrow, by our tests."], "caution": "Some of these results are doubtful; see the notes after them.", "values": {"net_doping_per_cm3": [1e+18, 1e+19, 1e+20, 1e+21], "seebeck_coefficient_microvolt_per_K": {"300 K": [695, 497, 301, 128], "600 K": [790, 592, 395, 206], "900 K": [836, 638, 440, 244]}, "seebeck_coefficient_with_scattering_by_density_of_states_microvolt_per_K": {"300 K": [638, 440, 246, 76], "600 K": [725, 526, 329, 140], "900 K": [778, 580, 382, 189]}, "seebeck_coefficient_by_axis_microvolt_per_K": {"a": {"300 K": [692, 494, 298, 125], "600 K": [781, 583, 385, 195], "900 K": [823, 625, 427, 231]}, "b": {"300 K": [703, 504, 309, 138], "600 K": [809, 611, 413, 225], "900 K": [855, 657, 459, 264]}, "c": {"300 K": [693, 495, 299, 124], "600 K": [786, 587, 390, 201], "900 K": [832, 634, 436, 240]}}, "conductivity_over_relaxation_time_1e18_per_ohm_m_s": {"300 K": [0.01, 0.1, 1.0, 9.5], "600 K": [0.0084, 0.084, 0.83, 7.8], "900 K": [0.0066, 0.066, 0.65, 6.2]}, "conductivity_over_relaxation_time_by_axis_1e18_per_ohm_m_s": {"a": {"300 K": [0.011, 0.11, 1.1, 9.7], "600 K": [0.0083, 0.083, 0.83, 7.6], "900 K": [0.0062, 0.062, 0.61, 5.7]}, "b": {"300 K": [0.0075, 0.075, 0.75, 7.4], "600 K": [0.0069, 0.069, 0.68, 6.6], "900 K": [0.0059, 0.059, 0.59, 5.7]}, "c": {"300 K": [0.012, 0.12, 1.2, 12], "600 K": [0.0099, 0.099, 0.99, 9.1], "900 K": [0.0076, 0.076, 0.76, 7.1]}}, "fermi_level_below_the_valence_band_top_eV": {"300 K": [-0.14, -0.08, -0.02, 0.06], "600 K": [-0.35, -0.23, -0.11, 0.02], "900 K": [-0.59, -0.41, -0.23, -0.04]}, "conductivity_mass_in_electron_masses": {"300 K": [2.8, 2.8, 2.8, 3.0], "600 K": [3.4, 3.4, 3.4, 3.6], "900 K": [4.3, 4.3, 4.3, 4.6]}, "seebeck_mass_in_electron_masses": {"300 K": [4.8, 4.8, 4.8, 4.9], "600 K": [5.0, 5.0, 5.0, 5.0], "900 K": [4.7, 4.7, 4.7, 4.7]}, "highest_power_factor_over_relaxation_time_1e10_W_per_m_K2_s": {"300 K": 16, "600 K": 33, "900 K": 37}, "doping_at_that_power_factor_per_cm3": {"300 K": 9e+20, "600 K": 1e+21, "900 K": 1e+21}, "seebeck_coefficient_at_that_power_factor_microvolt_per_K": {"300 K": 135, "600 K": 206, "900 K": 244}, "gap_of_these_bands_eV": 6.07}, "structure": {"cell": {"a": 9.353, "b": 5.364, "c": 4.665}, "sites": [["Li", "8b", 0.1741, 0.1562, 0], ["Si", "4a", 0, 0.3281, 0.4959], ["O", "4a", 0, 0.3845, 0.8503], ["O", "8b", 0.1452, 0.1901, 0.4128]], "relaxed_in": "r²SCAN", "starting_structure": "a measured one from the Crystallography Open Database"}, "ground_state": {"method": "r²SCAN", "program": "dft", "energy_above_hull_meV_per_atom": 0, "magnetic_order": "none"}, "notes_on_the_results": {"notes": ["The bands have a gap of 6.07 eV, against a gap of 6.07 eV without spin–orbit coupling.", "Within 0.3 eV of their top, the valence bands have maxima at the zone-boundary point k = (0, 0, 0.5) (one valley, shared by 2 bands) and at a point near k = (0, 0.6, 0) (2 valleys, 0.16 eV lower). Here k is in the reciprocal axes of the conventional cell. Valleys with a barrier of under 15 meV between them count as one.", "The highest power factor is sought among the dopings of 10¹⁷ to 10²¹ per cm³ that give the coefficient the carriers' own sign, and leave the Fermi level within 0.5 eV of the gap. At 600 and 900 K it is still rising at one of those limits."]}, "run_times": {"this_property": ["r²SCAN+SOC single point with band energies, 3 runs (12 atoms, 96 k-points): from 7 s (bands at 27 k-points) to 14 s (bands at 111 k-points) on 16 vCPUs (AMD EPYC), summing to 32 s.", "BoltzTraP2, band interpolation and Boltzmann transport (12 atoms, 14 bands, 166 irreducible k-points): 11 s on 4 vCPUs (AMD EPYC).", "BoltzTraP2, band interpolation and search for valleys (12 atoms, 14 bands, 166 irreducible k-points): 4 s on 4 vCPUs (AMD EPYC).", "Together these used 9.5 vCPU-minutes."]}}